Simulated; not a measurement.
{"subject": "Diffusion of one Hf adatom on Pd(100)", "series": ["Adatoms on Pd(100), in which the adatom changes", "Hf adatoms on metals' fcc (100) faces, in which the substrate's metal changes"], "substrate": "The cell has Pd₈₀ and one adatom, in 10.96 × 10.96 Å at 90°, and is 23.2 Å high. It was cut from the fcc crystal (a = 3.875 Å in PBEsol), with close-packed rows along x, and its lowest 32 atoms are held. The clean slab was relaxed in each semilocal method, also from one random shake, which found nothing lower by over 0.02 eV. No other reconstruction was tried, whatever the real face does.", "method": {"PBEsol": "Plane-wave PAW in the DFT code, with a cutoff of 420 eV (the middle of a smooth one), 3 × 3 k-points centred on Γ, Gaussian smearing of 0.15 eV extrapolated to zero, and a dipole correction. Sites and saddles were run without spin, unless a test of each found a lower magnetic state. Each site and saddle is converged to 0.03 eV/Å on DFT's own forces, and each saddle's DFT curvature along its path is negative or nearly zero, unless a doubt says otherwise. Forces had an SCF tolerance of 1e-6 eV an atom, which is looser than the default. Each energy had the default, and the program's search for lower electronic states. In a magnetic slab that search keeps the order of the slab's moments.", "r²SCAN+rVV10": "Converged in the same way at its own lattice constant (+0.4%), with a cutoff of 450 eV. Its points began at PBEsol's, and it had no search of its own for other sites or paths.", "RPBE": "Converged in the same way at its own lattice constant (+2.7%), with a cutoff of 420 eV. Its points began at PBEsol's, and it had no search of its own for other sites or paths.", "search": "The learned potential PET-MAD-S v1.6.0 and then PET-OMAD-S v1.0.0, corrected to this case's 17 PBEsol points, proposed the structures. From 5 unlike places it found 1 site and traced 1 path between sites, and 2 exchanges with one surface atom, of which DFT followed the lowest if it came within about 0.6 eV of the hops. Every energy here is DFT's, but which sites a saddle joins, and the stability of each point in other directions, rest on that corrected potential.", "left_out": "The energies have no zero-point or thermal part, and no spin–orbit coupling. The cell is neutral, and the surface has no defects but those named."}, "known_errors": ["Against 87 measured barriers on flat faces, mostly of metals, r²SCAN+rVV10's median error is 26% (0.08 eV), more often too high than too low, which misses our mark of 20%. Between cases that share an adatom or a substrate and differ by over 0.1 eV, it has the right order in 169 of 186 pairs, with a mean error of 47% of the mean difference. The measurements have errors too, and those of different laboratories sometimes differ severalfold. On the 67 that all three have, the median errors are 25% in r²SCAN+rVV10, 26% in PBEsol and 19% in RPBE.", "Against 26 measured adsorption energies of metal atoms, nearly all on metals, r²SCAN+rVV10's median error is 26% (0.53 eV; always guessing the measured median gives 15%), and it binds too strongly in 21. That misses our mark of 10%.", "A harder search from other starts, begun on another potential, was made for 24 random cases of this sort. It changed none of 31 barriers by over 0.03 eV, and 2 more had a value in only one of the searches. Rearranged structures are only met by chance, and it met one over 0.1 eV below the usual search's lowest in 1 of those cases. In one its lowest site was 1.6 eV (20%) higher.", "In 15 random cases on flat metals, two more layers with a finer k-mesh and more vacuum changed barriers by a mean of 0.01 eV (2% of their mean size) and at most 0.03 eV, and adsorption energies by a mean of 0.04 eV (1% or less of their mean size) and at most 0.14 eV. In 1 case the larger cell gave no barrier. In one more the two cells' lowest sites were unlike structures, 2.8 eV apart.", "In 11 random cases on flat metals, a wider cell changed barriers by a mean of 0.01 eV (3% of their mean size) and at most 0.07 eV, and adsorption energies by a mean of 0.04 eV (1% of their mean size) and at most 0.11 eV. In one more the two cells' lowest sites were unlike structures, 1.1 eV apart."], "meanings": "An adsorption energy is from the clean slab and the free atom, and is negative where the atom binds. A barrier for hopping is the highest saddle on the lowest route that was found from the adatom's lowest site to a copy of it, less that site's energy. A structure counts as rearranged, and not as a site, if an atom of the slab has left its place, or if the adatom lies over 2 Å below where it would touch the slab from above (by covalent radii). In an exchange the adatom takes a surface atom's place, and that atom becomes the adatom. Its barrier also counts from the lowest site.", "doubts": ["Some of these results are doubtful; see the notes after them."], "energies_eV": {"barrier for hopping, in the easiest direction": {"PBEsol": 1.408, "r²SCAN+rVV10": 1.43, "RPBE": 1.325}, "barrier for exchange with a surface atom": {"PBEsol": 0.594, "r²SCAN+rVV10": 0.518, "RPBE": 0.371}, "adsorption energy": {"PBEsol": -9.037, "r²SCAN+rVV10": -8.58, "RPBE": -7.567}, "energy after an exchange, from the adatom's lowest site": {"PBEsol": -1.014}}, "agreement_between_methods": ["The barrier for hopping spans 0.105 eV among these 3 methods, or 8% of their mean size.", "The adsorption energy spans 1.470 eV among these 3 methods, or 18% of their mean size.", "Of the easiest hop and exchange, exchange is lower in PBEsol, r²SCAN+rVV10 and RPBE.", "They agree on the sign of each energy that more than one of them gives."], "rates_per_second": {"about": "At 25, 100, 250 and 400 °C, for crossing one copy of that saddle from the site that its barrier counts from, by transition-state theory with no tunnelling or recrossing. Every method takes PBEsol's prefactors, which treat the adatom alone, on a held slab, as a quantum harmonic oscillator. The prefactors haven't been checked against measurements, and an error of 0.1 eV in a barrier changes a rate 49-fold at 25 °C and 5.6-fold at 400 °C.", "hopping, in the easiest direction": {"prefactor": "2.3e12, 2.3e12, 2.3e12, 2.3e12 (from vibrations of 3.3, 3.3 and 4.1 THz at the site, and 3.9 and 4.9 THz across the saddle)", "PBEsol": "3.7e-12, 2.2e-7, 6.3e-2, 6.7e1", "r²SCAN+rVV10": "1.6e-12, 1.1e-7, 3.9e-2, 4.6e1", "RPBE": "9.3e-11, 3.0e-6, 4.0e-1, 2.8e2", "fastest_over_slowest": "60, 26, 10, 6.1"}, "exchange with a surface atom": {"prefactor": "2.3e12, 2.3e12, 2.3e12, 2.3e12 (assumed to be that for hopping in the easiest direction, so these rates may be tenfold off or more)", "PBEsol": "2.1e2, 2.2e4, 4.4e6, 8.3e7", "r²SCAN+rVV10": "4.1e3, 2.3e5, 2.4e7, 3.1e8", "RPBE": "1.2e6, 2.3e7, 6.2e8, 3.9e9", "fastest_over_slowest": "5.9e3, 1.0e3, 1.4e2, 47"}}, "routes_in_PBEsol": {"barrier for hopping, in the easiest direction": "Routes of this height span the whole plane. On the corrected potential one of them has 1 move, of 2.7 Å, and advances by (0.0, 2.7) Å.", "barrier for exchange with a surface atom": "On the corrected potential the Pd atom that is pushed out ends 3.8 Å from where the adatom was."}, "sites_and_saddles_in_PBEsol": {"lowest site": {"place": "a fourfold hollow", "nearest_neighbours_A": "4 Pd at 2.45", "height_over_the_clean_slab's_outermost_atom_A": 1.48, "most_displaced_atom_of_the_slab": "Pd, by 0.15 Å", "adatom's_Bader_charge_e": 1.41, "adatom's_Hirshfeld_moment_muB": 0.0, "change_in_the_work_function_eV": -0.79, "atoms_around_the_adatom_A": "Hf 0.00 0.00 0.00; Pd -1.44 1.44 -1.36; Pd -1.44 -1.44 -1.36; Pd 1.44 1.44 -1.36; Pd 1.44 -1.44 -1.36; Pd 0.00 0.00 -3.29"}, "saddle of the hop": {"energy_over_the_lowest_site_eV": 1.408, "place": "a bridge", "nearest_neighbours_A": "2 Pd at 2.29", "height_over_the_clean_slab's_outermost_atom_A": 1.58, "most_displaced_atom_of_the_slab": "Pd, by 0.23 Å", "adatom's_Bader_charge_e": 1.31, "adatom's_Hirshfeld_moment_muB": 0.0, "change_in_the_work_function_eV": -0.81, "adatom's_rough_share_of_the_motion_along_the_path": 0.91, "atoms_around_the_adatom_A": "Hf 0.00 0.00 0.00; Pd -1.59 0.00 -1.65; Pd 1.59 0.00 -1.65; Pd -1.36 2.69 -1.47; Pd 1.36 -2.69 -1.47; Pd -1.36 -2.69 -1.47; Pd 1.36 2.69 -1.47; Pd 0.00 -1.37 -3.44; Pd 0.00 1.37 -3.44"}, "saddle of the exchange": {"energy_over_the_lowest_site_eV": 0.594, "nearest_neighbours_A": "1 Pd at 2.39, 2 Pd at 2.41, 1 Pd at 2.58, 1 Pd at 2.65", "height_over_the_clean_slab's_outermost_atom_A": 0.88, "most_displaced_atom_of_the_slab": "Pd, by 1.25 Å, with its neighbours 1 Hf at 2.39, 2 Pd at 2.51 Å", "adatom's_Bader_charge_e": 1.48, "adatom's_Hirshfeld_moment_muB": 0.0, "change_in_the_work_function_eV": -0.33, "adatom's_rough_share_of_the_motion_along_the_path": 0.36, "atoms_around_the_adatom_A": "Hf 0.00 0.00 0.00; Pd -1.69 -1.69 -0.08; Pd -1.22 1.93 -0.78; Pd 1.93 -1.22 -0.78; Pd 1.74 1.74 -0.76; Pd 0.31 0.31 -2.62; Pd -2.37 0.35 -2.66; Pd 0.35 -2.37 -2.66; Pd -0.90 -3.94 -0.88; Pd -3.94 -0.90 -0.88; Pd 0.34 3.06 -2.77; Pd 3.06 0.34 -2.77"}, "end of the exchange": {"energy_over_the_lowest_site_eV": -1.014, "nearest_neighbours_A": "1 Pd at 2.55, 3 Pd at 2.70, 2 Pd at 2.71, 1 Pd at 2.73, 2 Pd at 2.80", "height_over_the_clean_slab's_outermost_atom_A": 0.05, "most_displaced_atom_of_the_slab": "Pd, by 2.58 Å, with its neighbours 1 Hf at 2.55, 2 Pd at 2.65, 1 Pd at 2.68 Å", "place": "in the place of the atom that it pushed out", "adatom's_Bader_charge_e": 1.68, "adatom's_Hirshfeld_moment_muB": 0.0, "change_in_the_work_function_eV": -0.28, "atoms_around_the_adatom_A": "Hf 0.00 0.00 0.00; Pd -1.32 1.33 1.73; Pd -1.36 1.36 -1.88; Pd 2.70 0.00 0.01; Pd 0.00 -2.70 0.01; Pd 1.36 1.36 -1.91; Pd -1.36 -1.36 -1.91; Pd 1.37 -1.37 -1.93; Pd -2.80 -0.04 0.00; Pd 0.04 2.80 0.00; Pd -0.01 0.01 -3.87; Pd 2.75 -2.75 -0.02; Pd -2.75 -2.76 -0.02; Pd 2.76 2.75 -0.02; Pd -2.77 2.77 -0.01"}}, "clean_surface": {"work_function_eV": {"PBEsol": 5.24, "r²SCAN+rVV10": 5.14, "RPBE": 4.89}, "top_layer's_d_band_centre_from_the_Fermi_level_eV": {"PBEsol": {"Pd": -1.73}}, "largest_Hirshfeld_moment_of_an_atom_muB": {"PBEsol": 0.0, "r²SCAN+rVV10": 0.47, "RPBE": 0.32}}, "free_atom": {"moment_muB": {"PBEsol": 2.0, "r²SCAN+rVV10": 2.0, "RPBE": 2.0}}, "notes_on_the_results": {"doubts": ["For the lowest site, saddle of the hop and saddle of the exchange, the program warned in RPBE that it couldn't confirm the electronic state as the lowest.", "The clean slab is magnetic in r²SCAN+rVV10 (up to 0.47 μB on an atom) and RPBE (up to 0.32 μB on an atom), but not in PBEsol. That magnetism may be an error of the functional, which its values then carry."]}, "run_times": ["r²SCAN+rVV10 relaxation of a bulk metal in the DFT code (1 atoms): 9 s on 8 vCPUs (AMD EPYC).", "r²SCAN+rVV10 relaxation of a clean slab (80 atoms): 1,175 s on 16 vCPUs (AMD EPYC).", "PBEsol relaxation of a bulk metal in the DFT code (1 atoms): 7 s on 8 vCPUs (AMD EPYC).", "PBEsol relaxation of a clean slab, 2 runs (80 atoms): 53 to 284 s each on 16 vCPUs (AMD EPYC).", "search for sites and paths on the learned potential PET-MAD-S v1.6.0 (81 atoms): 213 s on 8 vCPUs (AMD EPYC).", "PBEsol single points that steer the search in the DFT code, 3 runs (81 atoms): 14 to 23 s each on one H100.", "search for sites and paths on the learned potential PET-OMAD-S v1.0.0, corrected to the DFT points so far, 2 runs (81 atoms): 90 to 132 s each on 8 vCPUs (Intel Xeon).", "PBEsol points that settle a minimum, and its search for lower states, in the DFT code, 2 runs (81 atoms): 38 to 47 s each on one H100.", "PBEsol points that settle a saddle, and its search for lower states, in the DFT code, 2 runs (81 atoms): 36 to 51 s each on one H100.", "PBEsol single point of a clean slab, with the search for lower states, in the DFT code (80 atoms): 264 s on 16 vCPUs (AMD EPYC).", "PBEsol states of a free atom in the DFT code (1 atoms): 22 s on 8 vCPUs (AMD EPYC).", "PBEsol single points for the adatom's vibrations in the DFT code, 2 runs (81 atoms): 20 to 22 s each on one H100.", "r²SCAN+rVV10 single point of a clean slab, with the search for lower states, in the DFT code (80 atoms): 378 s on 16 vCPUs (AMD EPYC).", "r²SCAN+rVV10 states of a free atom in the DFT code (1 atoms): 61 s on 8 vCPUs (AMD EPYC).", "r²SCAN+rVV10 points that settle a minimum, and its search for lower states, in the DFT code (81 atoms): 45 s on one H100.", "r²SCAN+rVV10 points that settle a saddle, and its search for lower states, in the DFT code, 2 runs (81 atoms): 42 to 48 s each on one H100.", "RPBE relaxation of a bulk metal in the DFT code (1 atoms): 12 s on 8 vCPUs (AMD EPYC).", "RPBE relaxation of a clean slab, 2 runs (80 atoms): 61 to 484 s each on 16 vCPUs (AMD EPYC).", "RPBE single point of a clean slab, with the search for lower states, in the DFT code (80 atoms): 442 s on 16 vCPUs (AMD EPYC).", "RPBE states of a free atom in the DFT code (1 atoms): 27 s on 8 vCPUs (AMD EPYC).", "RPBE points that settle a minimum, and its search for lower states, in the DFT code (81 atoms): 57 s on one H100.", "RPBE points that settle a saddle, and its search for lower states, in the DFT code, 2 runs (81 atoms): 51 to 69 s each on one H100."]}